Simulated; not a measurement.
{"formula": "Rb3Dy2BiTe6", "space_group": "C2/m", "property": "effective masses", "method": {"name": "r²SCAN+rVV10 without spin–orbit coupling or phonons, as the bare bands' conductivity masses, averaged over each edge's carriers at 300 K", "program": "Our DFT code and BoltzTraP2 26.3.1", "known_error": "Without spin–orbit coupling, masses in compounds of Tl, Pb, Bi, Po or At can be far off, and in our tests on two lead chalcogenides were about four times the measured ones or more."}, "notes": ["A carrier's mass is the harmonic mean over directions.", "The distance to the next band is the least at one k-point, among the states within 0.1 eV of the edge.", "Spin–orbit coupling on its heavy atoms can change the masses markedly.", "Real 4f levels, which are left out, can lie within the gap, and then take the place of a band edge.", "Coordinates of k are in the reciprocal axes of the conventional cell.", "The remaining notes are on the crystal's structure and ground state.", "Dy is calculated as trivalent, with its 4f electrons held in the core, so their moment and levels are left out. Its PAW file is pslibrary's, regenerated with an added f projector that was set by agreement with VASP.", "Without spin–orbit coupling, the gap in r²SCAN+rVV10 of a compound of Pb, Bi or Po can be far wider than the real one, as it is in PbTe and Bi₂Te₃."], "structure": {"cell": {"a": 7.823, "b": 13.548, "c": 8.817, "beta": 107.19}, "sites": [["Rb", "2a", 0, 0, 0], ["Rb", "4g", 0, 0.3352, 0], ["Dy", "4h", 0, 0.1669, 0.5], ["Bi", "2d", 0, 0.5, 0.5], ["Te", "4i", 0.2288, 0, 0.7017], ["Te", "8j", 0.2367, 0.3309, 0.7025]], "relaxed_in": "r²SCAN+rVV10", "starting_structure": "a calculated one from the Alexandria database"}, "values": {"electron_mass_mₑ": 0.93, "electron_masses_by_direction_mₑ": {"at 8° from the normal to the ab plane": 0.66, "at 8° from a": 1.1, "along b": 1.2}, "electron_density_of_states_mass_mₑ": 1.6, "effective_density_of_conduction_states_at_300_K_per_cm3": 4.9e+19, "conduction_bottom_at": "zone-boundary point k = (0, 1, 0)", "distance_to_the_next_conduction_band_eV": 0.13, "hole_mass_mₑ": 1.8, "hole_masses_by_direction_mₑ": {"along b": 1.3, "at 3° from a": 1.4, "at 3° from the normal to the ab plane": 5.2}, "hole_density_of_states_mass_mₑ": 4.0, "effective_density_of_valence_states_at_300_K_per_cm3": 2e+20, "valence_top_at": "near k = (0.1, 0.13, −0.02)", "distance_to_the_next_valence_band_eV": 0.0}, "ground_state": {"method": "r²SCAN+rVV10", "program": "our DFT code", "energy_above_hull_meV_per_atom": 3, "magnetic_order_without_4f_moments": "none"}, "run_times": {"this_property": ["Our DFT code, r²SCAN+rVV10 single point with band energies, 5 runs (12 atoms, 3×3×3 k-mesh): from 10 s (bands at 42 k-points) to 34 s (bands at 320 k-points) on 16 vCPUs, summing to 1.9 min.", "Our DFT code, r²SCAN+rVV10 single point with band energies (12 atoms, 3×3×3 k-mesh, bands at 1 k-point): 11 s on 4 vCPUs (Intel Xeon).", "BoltzTraP2, band interpolation and Boltzmann transport (12 atoms, 7 bands, 547 irreducible k-points): 6 s on 4 vCPUs (AMD EPYC).", "Together these used 31 vCPU-minutes."]}}